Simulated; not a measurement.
{"formula": "FePtAl", "space_group": "Cmcm", "property": "orbital make-up of the electronic states", "method": {"name": "r²SCAN, with Löwdin's projections of the states", "program": "our DFT code", "known_error": "In our tests on 61 crystals, our DFT code and VASP agreed within 0.05 eV on a centre and 1 point on a share nine times in ten, but another choice of orbitals often changes a share by 10 to 60% of itself, and typically moves a centre by 0.1 eV, or by 0.3 for an early metal's d and 0.7 for a metal's p."}, "notes": ["Our DFT code projects the states on free atoms' orbitals, made orthogonal by Löwdin's method, and our own script averages over energy, so counts and shares are approximate.", "A shell's centre is the mean energy of the middle 80% of its filled states, over all its element's atoms, and its marks are the means around their 10% and 90% points. Its count includes its share of the bonds, so a formally empty shell has one too.", "Energies are from the Fermi level, and states are counted down to −12 eV, or −17 for Al 3p. A shell may have gaps between its marks, so its centre is a mean and needn't be a level. Weight in a distant band can pull a mark far out, and the centre too.", "Densities of states are of both spins, and are converged to about 5%, except beside narrow peaks and in dips. Those at the Fermi level are averaged over about 0.1 eV, so beside a steep edge they take in its tail.", "The rest of the states lies in shells that aren't named, such as most elements' outer s, or in no orbital, as between the atoms. Most metals' empty p shells aren't projected on, so their neighbours' counts and shares take in part of that weight.", "These states are calculated without spin–orbit coupling, which would split Pt 5d.", "The remaining notes are on the crystal's structure and ground state.", "r²SCAN puts the magnetic metals Cr, Fe and Co too low in energy beside many of their compounds, so one that has been made can seem unstable, most of all where that element is among its competing phases.", "r²SCAN can give a metal moments that are too large, or that the real one lacks, and can choose the wrong order."], "structure": {"cell": {"a": 3.305, "b": 12.567, "c": 3.943}, "sites": [["Fe", "4c", 0, 0.2494, 0.25], ["Pt", "4c", 0, 0.9177, 0.25], ["Al", "4c", 0, 0.5879, 0.25]], "relaxed_in": "r²SCAN", "starting_structure": "a calculated one from the Alexandria database"}, "values": {"filled_shells": {"Fe 3d": {"electrons_per_atom": 6.7, "centre_eV": -2.85, "lower_mark_eV": -5.0, "upper_mark_eV": -0.9}, "Pt 5d": {"electrons_per_atom": 9.1, "centre_eV": -4.3, "lower_mark_eV": -6.5, "upper_mark_eV": -1.9}, "Al 3p": {"electrons_per_atom": 2.4, "centre_eV": -4.62, "lower_mark_eV": -8.4, "upper_mark_eV": -1.0}}, "states_at_the_fermi_level_per_eV_per_atom": 0.37, "mean_states_per_eV_per_atom_in_ranges_from_the_fermi_level": {"−1.5 to 0 eV": 0.64, "−0.3 to 0 eV": 0.4, "0 to 0.3 eV": 0.35, "0 to 1.5 eV": 0.44}, "shares_at_the_fermi_level_percent": {"Fe 3d": 52, "Al 3p": 17, "Pt 5d": 15, "the rest": 15}, "states_at_the_fermi_level_per_eV_per_atom_of_its_element": {"Fe 3d": 0.58, "Pt 5d": 0.17, "Al 3p": 0.19}}, "ground_state": {"method": "r²SCAN", "program": "our DFT code", "energy_above_hull_meV_per_atom": 84, "magnetic_order": "ferromagnetic"}, "notes_on_the_results": {"notes": ["Within 1.5 eV of the Fermi level the density of states, per eV and atom and averaged over about 0.1 eV, is highest (1.02) at −1.35 eV. Within 1.5 eV of the Fermi level it is lowest (0.34) at +0.15 eV."]}, "run_times": {"this_property": ["Our DFT code, r²SCAN single point with density of states (6 atoms, 1,089 k-points, 7,497-point k-mesh for the density of states, spin-polarised): 26 s on 16 vCPUs (AMD EPYC)."]}}